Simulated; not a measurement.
{"formula": "HfTa3Mn4", "space_group": "P4/mmm", "property": "magnetic ground state among collinear orders", "method": {"name": "r²SCAN", "program": "dft", "known_error": "On metals of V to Ni other than oxides and halides in our tests, it told rightly whether a magnet has a net moment or is an antiferromagnet in 82 of 96, made strong magnets' net moments 14% too large on average, and gave moments to 13 of 22 that have no magnetic order. Its competing phases and elements may have used any of our builds. Put on one zero, their energies agreed within 0.13 meV per atom in nine of ten, but about one magnetic run in fifty ended in another state."}, "notes": ["The moments are spins alone, and a site's is that within a sphere whose radius is about 0.4 of its atom's shortest bond.", "A label such as Ta1 counts that element's sites, in the structure's order.", "Moments that are too large can reverse the polarisation's sign, as they do in iron.", "The values leave out spin–orbit coupling.", "In our tests r²SCAN made most magnetic metals' net moments too large, a few by over half. A weak moment can be several times too large, and even a large one may not be real."], "caution": "Some of these results are doubtful; see the notes after them.", "values": {"magnetic_order": "ferromagnetic", "kind_of_order_is_decided_in_this_method": false, "net_moment_μB_per_formula_unit": 0.23, "magnetisation_T": 0.023, "site_moments_μB": {"Hf": -0.03, "Ta1": -0.03, "Ta2": -0.04, "Mn1": 0.14, "Mn2": 0.09}, "spin_polarisation_at_fermi_level_percent": -44}, "structure": {"cell": {"a": 3.064, "c": 12.305}, "sites": [["Hf", "1a", 0, 0, 0], ["Ta", "1b", 0, 0, 0.5], ["Ta", "2g", 0, 0, 0.2519], ["Mn", "2h", 0.5, 0.5, 0.1341], ["Mn", "2h", 0.5, 0.5, 0.3779]], "relaxed_in": "r²SCAN", "starting_structure": "a calculated one from the Alexandria database"}, "ground_state": {"method": "r²SCAN", "program": "dft", "energy_above_hull_meV_per_atom": 49}, "notes_on_the_results": {"notes": ["The polarisation is averaged over about 0.1 eV, and is negative since it favours the minority spin.", "The magnetic order is undecided, since the lowest states are too close to rank with confidence. The values are for one of them. DFT often gives a metal weak moments that the real one lacks, so this one's may not be real.", "No state is clearly lower than this one, of those found from 15 collinear starts. With the two compared states relaxed and with the full k-points, the best other state, which has no moments, lies 0.4 meV per Mn higher. One rougher run, whose opposed spins are slight within the atomic spheres, ended level with parallel spins, and isn't counted among the other states."]}}